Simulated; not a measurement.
{"formula": "La4Ge3S12", "space_group": "R3c", "property": "Bader charges", "method": {"name": "r²SCAN, with Bader's analysis of the density", "program": "our DFT code", "known_error": "In our tests on over 100 crystals, our DFT code's and VASP's mean charges of an element differed by 0.01 e in the median, and by about 0.3 e at most, in perchlorates, where our DFT code's match a calculation with all the electrons."}, "notes": ["Sites are numbered by element in the order of the structure's list, and are given only where an element's atoms differ by 0.05 e or more.", "A Bader charge is not an oxidation state: in a salt it's usually smaller, and in an alloy it also counts how the atoms share the space.", "Our own script averages the atoms' charges, and gives any maximum of the density on a bond between two like atoms of a non-metal or metalloid to those atoms.", "The remaining notes are on the crystal's structure and ground state.", "The gap in r²SCAN is typically 20 to 30% too narrow, by our tests."], "structure": {"cell": {"a": 19.599, "c": 8.142}, "sites": [["La", "6a", 0, 0, 0], ["La", "18b", 0.0032, 0.2311, 0.2056], ["Ge", "18b", 0.1462, 0.4667, 0.3222], ["S", "18b", 0.0633, 0.3946, 0.5182], ["S", "18b", 0.0857, 0.2011, 0.501], ["S", "18b", 0.1242, 0.0606, 0.7506], ["S", "18b", 0.1539, 0.3794, 0.1645]], "relaxed_in": "r²SCAN", "starting_structure": "a calculated one from the Materials Project"}, "values": {"mean_charges_e": {"La": 1.98, "Ge": 1.44, "S": -1.02}, "charges_of_unlike_sites_e": {"S1": -1.0, "S2": -1.0, "S3": -1.08, "S4": -1.01}, "mean_basin_volumes_Å3": {"La": 21.1, "Ge": 12.3, "S": 27.5}}, "ground_state": {"method": "r²SCAN", "program": "our DFT code", "energy_above_hull_meV_per_atom": 0, "magnetic_order": "none"}, "run_times": {"this_property": ["Our DFT code, r²SCAN single point with Bader charges (38 atoms, 54 k-points): 31 s on 16 vCPUs (AMD EPYC)."]}}